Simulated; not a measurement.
{"formula": "Mg2Rh5GeB2", "space_group": "P4/mbm", "property": "orbital make-up of the electronic states", "method": {"name": "r²SCAN, with Löwdin's projections of the states", "program": "our DFT code", "known_error": "In our tests on 61 crystals, our DFT code and VASP agreed within 0.05 eV on a centre and 1 point on a share nine times in ten, but another choice of orbitals often changes a share by 10 to 60% of itself, and typically moves a centre by 0.1 eV, or by 0.3 for an early metal's d and 0.7 for a metal's p."}, "notes": ["Our DFT code projects the states on free atoms' orbitals, made orthogonal by Löwdin's method, and our own script averages over energy, so counts and shares are approximate.", "A shell's centre is the mean energy of the middle 80% of its filled states, over all its element's atoms, and its marks are the means around their 10% and 90% points. Its count includes its share of the bonds, so a formally empty shell has one too.", "Energies are from the Fermi level, and states are counted down to −12 eV, or −17 for Ge 4s, Ge 4p and B 2p. A shell may have gaps between its marks, so its centre is a mean and needn't be a level. Weight in a distant band can pull a mark far out, and the centre too.", "Densities of states are of both spins, and are converged to about 5%, except beside narrow peaks and in dips. Those at the Fermi level are averaged over about 0.1 eV, so beside a steep edge they take in its tail.", "The rest of the states lies in shells that aren't named, such as most elements' outer s, or in no orbital, as between the atoms. Most metals' empty p shells aren't projected on, so their neighbours' counts and shares take in part of that weight."], "structure": {"cell": {"a": 9.331, "c": 2.909}, "sites": [["Mg", "4g", 0.1746, 0.6746, 0], ["Rh", "2c", 0, 0.5, 0.5], ["Rh", "8j", 0.0726, 0.2131, 0.5], ["Ge", "2a", 0, 0, 0], ["B", "4g", 0.375, 0.875, 0]], "relaxed_in": "r²SCAN", "starting_structure": "a measured one from the Crystallography Open Database"}, "values": {"filled_shells": {"Rh 4d": {"electrons_per_atom": 8.4, "centre_eV": -3.2, "lower_mark_eV": -5.9, "upper_mark_eV": -1.3}, "Ge 4s": {"electrons_per_atom": 1.3, "centre_eV": -10.07, "lower_mark_eV": -11.8, "upper_mark_eV": -5.7}, "Ge 4p": {"electrons_per_atom": 2.8, "centre_eV": -4.57, "lower_mark_eV": -7.5, "upper_mark_eV": -1.4}, "B 2p": {"electrons_per_atom": 2.5, "centre_eV": -4.83, "lower_mark_eV": -6.7, "upper_mark_eV": -1.6}}, "states_at_the_fermi_level_per_eV_per_atom": 0.19, "mean_states_per_eV_per_atom_in_ranges_from_the_fermi_level": {"−1.5 to 0 eV": 0.45, "−0.3 to 0 eV": 0.19, "0 to 0.3 eV": 0.2, "0 to 1.5 eV": 0.34}, "shares_at_the_fermi_level_percent": {"Rh 4d": 70, "B 2p": 9, "Ge 4p": 6, "the rest": 14}, "states_at_the_fermi_level_per_eV_per_atom_of_its_element": {"Rh 4d": 0.27, "Ge 4s": 0.004, "Ge 4p": 0.12, "B 2p": 0.083}}, "ground_state": {"method": "r²SCAN", "program": "our DFT code", "energy_above_hull_meV_per_atom": 0, "magnetic_order": "none"}, "notes_on_the_results": {"notes": ["Within 1.5 eV of the Fermi level the density of states, per eV and atom and averaged over about 0.1 eV, is highest (1.10) at the lower end of that range. Within 1.5 eV of the Fermi level it is lowest (0.18) at +0.05 eV."]}, "run_times": {"this_property": ["Our DFT code, r²SCAN single point with density of states (20 atoms, 192 k-points, 1,078-point k-mesh for the density of states): 35 s on 16 vCPUs (AMD EPYC)."]}}